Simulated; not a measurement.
{"formula": "LiAsSe2", "space_group": "Cc", "property": "point defect", "of": {"defect": "Li on As's site"}, "method": {"name": "r²SCAN supercell at one k-point, searched from several starting structures in PBEsol, corrected for its size, and set against HSE06's band edges", "program": "VASP 6.6.1, with our DFT code for the band edges and the permittivity, and pydefect 0.10.1 for the correction"}, "notes": ["Charges from +2 to −2 were calculated, in a supercell of 48 atoms whose images lie 10.7 Å apart. There, at one mean-value k-point, away from Γ, VASP relaxed 17 defect structures with PBEsol, and then, with r²SCAN, the best at each charge that the defect held. A relaxation stops, often at its first step in the second functional, once it is predicted to gain under 4 meV more in the first or 8 meV in the second, and that gain is counted. One that runs out of steps may have up to 50 meV left. The size correction (after Kumagai and Oba) uses a static permittivity of 10.9 to 18.7 by axis.", "This Li has no valence electron left to give once the defect's charge is −2, so at 0 and +2 the further holes are on the host's atoms. Only the nearest neighbours are listed, so longer bonds may be left out."], "caution": "Some of these results are doubtful; see the notes after them.", "values": {"host_band_gap_eV": 1.28, "stable_charges": [2, 0, -2], "further_charges_may_be_stable": true, "transition_levels": [{"charges": "+2/0", "above_valence_band_eV": 0.28, "below_conduction_band_eV": 1.01}, {"charges": "0/-2", "above_valence_band_eV": 0.87, "below_conduction_band_eV": 0.41}], "formation_energy_with_fermi_level_at_valence_band_top_eV": {"+2": 0.35, "0": 0.9, "-2": 2.64}, "formation_energy_with_fermi_level_in_mid_gap_eV": 0.9, "growth_for_these_energies": {"favours_the_defect": "most", "chemical_potentials_from_elements_at_0_K_eV": {"Li": -2.14, "As": -0.41}, "in_equilibrium_with": ["elemental Se", "solid Li₂Se from the Materials Project"]}, "opposite_growth": {"chemical_potentials_from_elements_at_0_K_eV": {"Li": -2.07, "As": 0.0}, "in_equilibrium_with": ["solid As₄Se₄ from the Materials Project"], "adds_to_formation_energy_eV": 0.34}}, "structure": {"cell": {"a": 12.48, "b": 5.612, "c": 5.637, "beta": 112.72}, "sites": [["Li", "4a", 0, 0.2323, 0], ["As", "4a", 0.2155, 0.283, 0.6711], ["Se", "4a", 0.0136, 0.2634, 0.5193], ["Se", "4a", 0.2574, 0.2869, 0.2768]], "relaxed_in": "r²SCAN", "starting_structure": "a measured one from the Crystallography Open Database"}, "ground_state": {"method": "r²SCAN", "program": "our DFT code", "energy_above_hull_meV_per_atom": 0, "magnetic_order": "none"}, "notes_on_the_results": {"notes": ["Aligned by the mean electrostatic potential, HSE06's valence-band top lies 0.21 eV below r²SCAN's, and its conduction-band bottom 0.15 eV above r²SCAN's, whose gap is 0.92 eV with the supercell's settings. Unless it is said below, a deep level stays put while those edges move, so its depth changes by that edge's shift.", "The level (+2/0) takes more than one electron at once, and there the charge +1 lies at most 0.28 eV higher (which is what a free hole adds to the charge of 0), so the size of any negative U isn't known. The level (0/−2) takes more than one electron at once, but there the charge −1 lies 0.07 eV higher with its hole self-trapped (and its self-interaction taken out), so near that a negative U isn't shown.", "At a charge of −2, it has 3 Se at 2.40 to 2.63 Å, where As had 3 Se at 2.33 to 2.49 Å. At a charge of 0, it has 5 Se at 2.52 to 2.97 Å, where As had 3 Se at 2.33 to 2.49 Å, and lies 0.7 Å off the site, and 2 Se atoms have moved 0.7 Å off their sites, and two Se have formed a bond of 2.40 Å. At a charge of +2, it has 6 Se at 2.61 to 3.10 Å, where As had 4 Se at 2.33 to 3.26 Å, and lies 0.9 Å off the site, and one Se atom has moved 1.8 Å off its site, and two Se have formed a bond of 2.36 Å.", "The following capture's numbers are only for information, and aren't settled, since one of its two states is never stable. At a charge of −1 the defect can capture an electron from the conduction-band bottom, which frees 0.48 eV. The atoms then move, by 2.9 amu^½ Å in mass-weighted distance, and give 0.42 eV to phonons, so the emission peaks at 0.07 eV. Of that relaxation, 0.13 eV is the correction for the cell's size, mostly for the ions' polarisation beyond it. The motion and its forces are only those within the cell. By the forces that set off that motion, the phonons' mean energy is 28 meV, and so the Huang–Rhys factor is 15. That makes the band 0.26 eV wide at half its height in the cold, and 0.36 eV at 300 K. The two states' parabolas cross 0.00 eV up, which is the classical barrier to capture without light. Any error in HSE06's gap passes into these energies. This capture is at the level (−1/−2), 0.80 eV above the valence-band top and 0.48 eV below the conduction-band bottom. That isn't among the levels above, since the state at a charge of −1 misses being stable by 0.07 eV where it comes nearest. In that state the hole traps itself. 61% of its orbital is on one Se, with 8% on another Se nearby. The first Se's 5 bonds to Li, of 2.40 to 2.64 Å, lengthen by between 0.05 and 0.28 Å.", "That near the valence-band top, and at so high a charge, (+2/0) may not lie in the gap at all, given the error of the correction for the cell's size.", "With the Fermi level at the valence-band top, the formation energy is 1.84 eV at a charge of −1. By these runs that charge is never stable.", "The remaining notes are on the crystal's structure and ground state.", "Learned potentials relaxed some other structures of this formula and put them higher, and DFT didn't calculate them, so one may still be lower.", "At its size, the gap in r²SCAN is typically 20 to 40% too narrow, by our tests, and can be under half the real one."], "on_the_method": {"known_error": "This sort of defect wasn't checked systematically, but donors' levels deeper than 0.1 eV were 0.4 eV from measured ones on average, and anion vacancies' 0.6 eV; formation energies were 0.5 eV off for Schottky and Frenkel pairs, nearly all in halides, and a like calculation of neutral oxygen vacancies was 0.8 eV off."}}, "run_times": {"this_property": ["Our DFT code, r²SCAN single point (8 atoms, 48 k-points): 11 s on 4 vCPUs (AMD EPYC).", "Our DFT code, HSE06 single point with band energies (8 atoms, 100 k-points, bands at 3 k-points): 2.2 min on 16 vCPUs (AMD EPYC).", "Our DFT code, r²SCAN single point with band energies (8 atoms, 5×5×5 k-mesh, bands at 4 k-points): 14 s on 4 vCPUs (AMD EPYC).", "Our DFT code, r²SCAN DFPT Γ-point phonons, permittivity and Born charges with their ground state (8 atoms, 128 k-points, 432-point k-mesh for the density and further k-points of its own for the field's response): 2.6 min on 16 vCPUs (AMD EPYC).", "pydefect, finite-size charge corrections, 21 runs: 2 to 4 s each on 4 vCPUs (AMD EPYC), summing to 67 s.", "Its runs, timed or not, include those on the perfect crystal, and any on an element, but not those behind its hull of competing phases."]}}